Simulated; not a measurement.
{"formula": "BaYMnSe4", "space_group": "P-1", "property": "orbital make-up of the electronic states", "method": {"name": "r²SCAN+rVV10, with Löwdin's projections of the states", "program": "our DFT code", "known_error": "In our tests on 61 crystals, our DFT code and VASP agreed within 0.05 eV on a centre and 1 point on a share nine times in ten, but another choice of orbitals often changes a share by 10 to 60% of itself, and typically moves a centre by 0.1 eV, or by 0.3 for an early metal's d and 0.7 for a metal's p."}, "notes": ["Our DFT code projects the states on free atoms' orbitals, made orthogonal by Löwdin's method, and our own script averages over energy, so counts and shares are approximate.", "A shell's centre is the mean energy of the middle 80% of its filled states, over all its element's atoms, and its marks are the means around their 10% and 90% points. Its count includes its share of the bonds, so a formally empty shell has one too.", "Energies are from the valence-band top, and states are counted down to −12 eV, or −17 for Ba 5p, Y 4d and Se 4p. A shell may have gaps between its marks, so its centre is a mean and needn't be a level. Weight in a distant band can pull a mark far out, and the centre too.", "The shares of the highest filled and the lowest empty state are means over any states that are degenerate with them. Those within 0.3 eV can differ, since a flatter band nearby can outweigh that state.", "The rest of the states lies in shells that aren't named, such as most elements' outer s, or in no orbital, as between the atoms. Most metals' empty p shells aren't projected on, so their neighbours' counts and shares take in part of that weight.", "The empty d shell of Ba is projected on for the shares, and not for the counts.", "The d shells of Ba and Y are wide enough to take in part of the neighbours' states, so their weight in the filled states can be too high.", "These states are calculated without spin–orbit coupling, which would split Ba 5p and Se 4p.", "The remaining notes are on the crystal's structure and ground state.", "Without a U, the gap in r²SCAN+rVV10 of a compound with moments on an open d shell can be several times too narrow.", "r²SCAN+rVV10 can choose the wrong magnetic order, or give one to a crystal that really has none."], "values": {"filled_shells": {"Ba 5p": {"electrons_per_atom": 6.0, "centre_eV": -12.73, "lower_mark_eV": -13.4, "upper_mark_eV": -11.7}, "Y 4d": {"electrons_per_atom": 1.8, "centre_eV": null, "lower_mark_eV": null, "upper_mark_eV": -0.8}, "Mn 3d": {"electrons_per_atom": 5.4, "centre_eV": -2.68, "lower_mark_eV": -3.9, "upper_mark_eV": -0.6}, "Se 4p": {"electrons_per_atom": 4.9, "centre_eV": -2.34, "lower_mark_eV": -4.1, "upper_mark_eV": -0.7}}, "shares_within_0.3_eV_of_the_valence_band_top_percent": {"Se 4p": 70, "Mn 3d": 19, "Y 4d": 4, "Ba 5d": 2, "the rest": 4}, "shares_within_0.3_eV_of_the_conduction_band_bottom_percent": {"Se 4p": 70, "Mn 3d": 19, "Y 4d": 4, "Ba 5d": 1, "the rest": 6}, "shares_of_the_highest_filled_state_percent": {"Se 4p": 74, "Mn 3d": 13, "Y 4d": 6, "Ba 5d": 1, "the rest": 6}, "shares_of_the_lowest_empty_state_percent": {"Se 4p": 68, "Mn 3d": 18, "Y 4d": 5, "Ba 5d": 2, "the rest": 7}}, "structure": {"cell": {"a": 6.173, "b": 7.076, "c": 8.938, "alpha": 107.71, "beta": 90.03, "gamma": 91.77}, "sites": [["Ba", "2i", 0.2494, 0.2446, 0.4418], ["Y", "2i", 0.2299, 0.2415, 0.9378], ["Mn", "2i", 0.2611, 0.744, 0.8227], ["Se", "2i", 0.0126, 0.521, 0.2226], ["Se", "2i", 0.243, 0.9414, 0.0953], ["Se", "2i", 0.2523, 0.9326, 0.6363], ["Se", "2i", 0.4869, 0.5215, 0.2168]], "relaxed_in": "r²SCAN+rVV10", "starting_structure": "a calculated one from the Alexandria database"}, "ground_state": {"method": "r²SCAN+rVV10", "program": "our DFT code", "energy_above_hull_meV_per_atom": 89, "magnetic_order": "antiferromagnetic"}, "notes_on_the_results": {"notes": ["Part of Y 4d lies far down, among the s bands, which pull its lower mark down to −11.3 eV, and can pull its centre too, which comes out at −3.15 eV, so neither is given as a value.", "The highest energy at which Ba 5p holds most of the states is −12.53 eV, with no empty range between that and the next filled states.", "The remaining notes are on the crystal's structure and ground state.", "The crystal's relaxation began in space group P2_1/m with 14 atoms in the primitive cell, and didn't keep that symmetry."]}, "run_times": {"this_property": ["Our DFT code, r²SCAN+rVV10 single point with density of states, 2 runs (28 atoms, 4×4×4 k-mesh, 294-point k-mesh for the density of states, spin-polarised): 5.1 to 7.3 min each on 16 vCPUs (AMD EPYC).", "Of these, the runs added for the analysis of the shells (methods run: r²SCAN+rVV10) used 82 vCPU-minutes.", "Of these, the runs added for the analysis of the band edges (methods run: r²SCAN+rVV10) used 2.0 vCPU-hours.", "A calculation may also rest on runs that weren't added for it."]}}